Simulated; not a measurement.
{"formula": "Ag2ZnGeSe4", "space_group": "I-4", "property": "point defect", "of": {"defect": "Ag vacancy", "site": ["Ag", "2c", 0, 0.5, 0.25]}, "method": {"name": "HSE06 supercell at one k-point, with the atoms held where r²SCAN left them after a search in PBEsol, and corrected for its size", "program": "VASP 6.6.1, with our DFT code for the band gap and the permittivities, and pydefect 0.10.1 for the correction", "known_error": "This sort of defect wasn't checked systematically, but donors' levels deeper than 0.1 eV were 0.3 eV from measured ones on average, and anion vacancies' 0.5 eV."}, "notes": ["Charges from +1 to −1 were calculated, in a supercell of 48 atoms whose images lie 11.0 Å apart. There, at one mean-value k-point, away from Γ, VASP relaxed nine defect structures with PBEsol, and then, with r²SCAN, the best at each charge that the defect held. A relaxation stops, often at its first step in the second functional, once it is predicted to gain under 4 meV more in the first or 8 meV in the second, and that gain is counted. One that runs out of steps may have up to 50 meV left. The size correction (after Kumagai and Oba) uses a static permittivity of 11.1 to 11.2 by axis. Of two sites it is on the one that is lowest at a charge of −1, by 0.02 eV in PBEsol. Its other charges were started only there, and on another site its levels may differ.", "A shallow level's depth isn't the hybrid's own, since the model takes its mass and permittivity from the study in r²SCAN.", "The remaining notes are on the crystal's structure and ground state.", "r²SCAN puts Cu's and Ag's filled d levels too high, so such a compound's gap is typically 0.6 to 1.1 eV too narrow, and can close."], "caution": "Some of these results are doubtful; see the notes after them.", "structure": {"cell": {"a": 6.005, "c": 11.012}, "sites": [["Ag", "2a", 0, 0, 0], ["Ag", "2c", 0, 0.5, 0.25], ["Zn", "2b", 0, 0, 0.5], ["Ge", "2d", 0, 0.5, 0.75], ["Se", "8g", 0.2171, 0.2576, 0.6261]], "relaxed_in": "r²SCAN", "starting_structure": "a guess, made by putting other elements into another crystal's structure, and relaxing or resizing it with learned potentials"}, "values": {"host_band_gap_eV": 1.26, "stable_charges": [0, -1], "transition_levels": [{"charges": "0/-1", "above_valence_band_eV": 0.04, "below_conduction_band_eV": 1.21, "kind": "shallow acceptor"}]}, "ground_state": {"method": "r²SCAN", "program": "our DFT code", "energy_above_hull_meV_per_atom": 0, "magnetic_order": "none"}, "notes_on_the_results": {"notes": ["VASP then ran HSE06 on three of the defect's structures and on the perfect cell, with the atoms held. Those are the states that were stable in r²SCAN or might become so, and the hybrid hasn't tested any other charge. The valence-band top is the perfect cell's highest level, moved by r²SCAN's step from its k-point to the true top, and the gap of 1.3 eV is HSE06's by our DFT code.", "As the Fermi level rises through the gap, the defect's charge goes from 0 to −1. (0/−1) is shallow: no deeper state of its hole was found, and a hydrogen-like model with a calculated band mass of 0.41 free-electron masses binds it by roughly 0.045 eV. No positive state was found to be stable in the gap (though the crossing (+1/−1) lies only 0.09 eV inside the valence band).", "Counting from the valence-band top, the study from r²SCAN's energies, in the same gap, has (0/−1) shallow, about 0.045 eV from the valence-band top by a hydrogen-like model.", "At a charge of −1, its 4 nearest Se (at first 2.67 Å away) move about 0.15 Å inwards.", "In HSE06 some of the charge is in a band at a charge of 0, so that state is left out.", "These further numbers aren't settled. A state at a charge of 0 isn't counted, since some of the charge is in a band. If it is counted, then by HSE06's own states, at +1, 0 and −1, (0/−1) lies 0.04 eV inside the valence band. The energy of so spread a hole depends on the cell. At its one k-point, the perfect crystal's highest filled level lies 0.26 eV below the valence-band top, and the hole gains up to 0.11 eV by exchange with itself."]}, "run_times": {"this_property": ["Our DFT code, r²SCAN single point (8 atoms, 4×4×4 k-mesh): 9 s on 4 vCPUs (AMD EPYC).", "Our DFT code, HSE06 single point with band energies (8 atoms, 75 k-points, bands at 2 k-points): 84 s on 16 vCPUs (AMD EPYC).", "Our DFT code, r²SCAN single point with band energies (8 atoms, 5×5×5 k-mesh, bands at 4 k-points): 14 s on 4 vCPUs (AMD EPYC).", "Our DFT code, r²SCAN DFPT Γ-point phonons, permittivity and Born charges with their ground state (8 atoms, 200 k-points, further k-points of its own for the field's response): 1.9 min on 16 vCPUs (AMD EPYC).", "pydefect, finite-size charge corrections, 11 runs: 2 to 3 s each on 4 vCPUs, summing to 23 s.", "Its runs, timed or not, include those on the perfect crystal, and the semilocal search for the defect's structures."]}}